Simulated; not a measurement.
{"formula": "UMn2Ge2", "space_group": "I4/mmm", "property": "orbital make-up of the electronic states", "method": {"name": "r²SCAN, with Löwdin's projections of the states", "program": "our DFT code", "known_error": "In our tests on 61 crystals, our DFT code and VASP agreed within 0.05 eV on a centre and 1 point on a share nine times in ten, but another choice of orbitals often changes a share by 10 to 60% of itself, and typically moves a centre by 0.1 eV, or by 0.3 for an early metal's d and 0.7 for a metal's p."}, "notes": ["Our DFT code projects the states on free atoms' orbitals, made orthogonal by Löwdin's method, and our own script averages over energy, so counts and shares are approximate.", "A shell's centre is the mean energy of the middle 80% of its filled states, over all its element's atoms, and its marks are the means around their 10% and 90% points. Its count includes its share of the bonds, so a formally empty shell has one too.", "Energies are from the Fermi level, and states are counted down to −12 eV, or −17 for U 6d, Ge 4s and Ge 4p. A shell may have gaps between its marks, so its centre is a mean and needn't be a level. Weight in a distant band can pull a mark far out, and the centre too.", "In reality the 5f states of U are much changed by spin–orbit coupling and by correlation, which are left out, so their figures are only a rough guide.", "Densities of states are of both spins, and are converged to about 5%, except beside narrow peaks and in dips. Those at the Fermi level are averaged over about 0.1 eV, so beside a steep edge they take in its tail.", "The rest of the states lies in shells that aren't named, such as most elements' outer s, or in no orbital, as between the atoms. Most metals' empty p shells aren't projected on, so their neighbours' counts and shares take in part of that weight.", "The d shell of U is wide enough to take in part of the neighbours' states, so its weight in the filled states and at the Fermi level can be too high.", "The remaining notes are on the crystal's structure and ground state.", "A partly filled 5f shell has several states in r²SCAN, and a calculation can end in one that is up to 0.1 eV per atom above the lowest, with another gap and another ranking of the magnetic orders. In our tests, r²SCAN's volumes for metals with moments on uranium ran from 4% too small to 7% too large.", "DFT can miss strong correlation in the 5f bands of uranium, so the real states at the Fermi level may be quite different.", "r²SCAN can give a metal moments that are too large, or that the real one lacks, and can choose the wrong order.", "r²SCAN's large moments on Mn made several metals' volumes over 5% too large in our tests."], "caution": "The crystal's structure or ground state is in some doubt; see the notes after the results.", "values": {"filled_shells": {"U 6d": {"electrons_per_atom": 2.7, "centre_eV": -3.01, "lower_mark_eV": -8.8, "upper_mark_eV": -0.5}, "U 5f": {"electrons_per_atom": 3.0, "centre_eV": -0.55, "lower_mark_eV": -1.8, "upper_mark_eV": -0.2}, "Mn 3d": {"electrons_per_atom": 5.6, "centre_eV": -3.02, "lower_mark_eV": -4.3, "upper_mark_eV": -1.0}, "Ge 4s": {"electrons_per_atom": 1.3, "centre_eV": -9.18, "lower_mark_eV": -10.6, "upper_mark_eV": -4.9}, "Ge 4p": {"electrons_per_atom": 3.1, "centre_eV": -3.17, "lower_mark_eV": -5.8, "upper_mark_eV": -1.1}}, "states_at_the_fermi_level_per_eV_per_atom": 0.67, "mean_states_per_eV_per_atom_in_ranges_from_the_fermi_level": {"−1.5 to 0 eV": 0.85, "−0.3 to 0 eV": 0.73, "0 to 0.3 eV": 0.54, "0 to 1.5 eV": 1.0}, "shares_at_the_fermi_level_percent": {"U 5f": 51, "Mn 3d": 24, "U 6d": 12, "Ge 4p": 8, "Ge 4s": 1, "the rest": 4}, "states_at_the_fermi_level_per_eV_per_atom_of_its_element": {"U 6d": 0.41, "U 5f": 1.71, "Mn 3d": 0.39, "Ge 4s": 0.016, "Ge 4p": 0.14}}, "structure": {"cell": {"a": 4.073, "c": 11.005}, "sites": [["U", "2a", 0, 0, 0], ["Mn", "4d", 0, 0.5, 0.25], ["Ge", "4e", 0, 0, 0.3841]], "relaxed_in": "r²SCAN", "starting_structure": "a measured one from the Crystallography Open Database"}, "ground_state": {"method": "r²SCAN", "program": "our DFT code", "energy_above_hull_meV_per_atom": 0, "magnetic_order": "antiferromagnetic"}, "notes_on_the_results": {"notes": ["Within 1.5 eV of the Fermi level the density of states, per eV and atom and averaged over about 0.1 eV, is highest (1.89) at the upper end of that range. Within 1.5 eV of the Fermi level it is lowest (0.39) at +0.45 eV.", "The remaining notes are on the crystal's structure and ground state.", "Its volume ends 7% larger than in the measured structure from which it began, which is beyond the usual error.", "The ground state's moments on uranium are the spins alone, without the orbital moments that spin–orbit coupling brings. The real moments on uranium, and their order, may be quite different, and in many such metals they vanish.", "In its magnetic order, a distortion strains the crystal by up to 2.0% and shifts atoms by up to 0.06 Å, which is averaged out in the structure that is given."]}, "run_times": {"this_property": ["Our DFT code, r²SCAN single point with density of states (10 atoms, 324 k-points, 1,632-point k-mesh for the density of states, spin-polarised): 75 s on 16 vCPUs (AMD EPYC)."]}}